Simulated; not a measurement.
{"formula": "CaPdO3", "space_group": "Cmcm", "property": "elastic stiffness", "method": {"name": "r²SCAN, from the stresses under strains of about 1% with the atoms relaxed, at 0 K", "program": "dft", "known_error": "In our tests of r²SCAN on semiconductors and insulators without moments, the bulk modulus was typically 6% from the measured one (167 crystals), and the shear modulus 4%, mostly too high (57)."}, "notes": ["The constants are the independent ones, in Voigt's notation, with x along a and y in the plane of a and b.", "The first three moduli are a polycrystal's, as Hill's means of Reuss's and Voigt's bounds, and they give the sound speeds and the Debye temperature. The hydrostatic bulk modulus is a single crystal's, in the limit of zero pressure. The minimum conductivity is Cahill's estimate of what vibrations alone would carry in the same solid fully disordered, at high temperature, and isn't the crystal's.", "An elastically stable crystal can still have unstable vibrations."], "caution": "The crystal's structure or ground state is in some doubt; see the notes after the results.", "structure": {"cell": {"a": 3.096, "b": 9.83, "c": 7.367}, "sites": [["Ca", "4c", 0, 0.2516, 0.25], ["Pd", "4a", 0, 0, 0], ["O", "4c", 0, 0.9215, 0.25], ["O", "8f", 0, 0.3705, 0.5473]], "relaxed_in": "r²SCAN", "starting_structure": "a calculated one from the Open Quantum Materials Database"}, "values": {"bulk_modulus_GPa": 161, "shear_modulus_GPa": 82.5, "young_modulus_GPa": 211, "poisson_ratio": 0.28, "elastically_stable": true, "elastic_constants_GPa": {"C11": 339, "C12": 99.1, "C13": 64.4, "C22": 217, "C23": 126, "C33": 329, "C44": 76.5, "C55": 59.3, "C66": 98.4}, "density_g_per_cm3": 5.76, "hydrostatic_bulk_modulus_GPa": 160, "bulk_modulus_bounds_GPa": [160, 163], "shear_modulus_bounds_GPa": [78.5, 86.5], "universal_anisotropy_index": 0.53, "bulk_over_shear_modulus": 1.95, "young_moduli_along_x_y_z_GPa": [294, 151, 256], "linear_compressibilities_along_x_y_z_per_TPa": [1.81, 2.87, 1.59], "longitudinal_sound_speed_km_per_s": 6.86, "transverse_sound_speed_km_per_s": 3.78, "mean_sound_speed_km_per_s": 4.22, "debye_temperature_K": 561, "minimum_lattice_thermal_conductivity_W_per_m_K": 1.6}, "ground_state": {"method": "r²SCAN", "program": "dft", "energy_above_hull_meV_per_atom": 8, "magnetic_order": "none"}, "notes_on_the_results": {"notes": ["The remaining notes are on the crystal's structure and ground state.", "The crystal lies 8 meV per atom above another structure of this formula, one built by analogy with a form of CaRhO₃, in space group P2_1/m.", "In our tests on compounds of Rh, Ir, Pd, Pt or Au with oxygen or a halogen, so narrow a gap in r²SCAN was typically 45 to 65% narrower than HSE06's, which may itself be too wide."]}, "run_times": {"this_property": ["r²SCAN relaxation in a fixed cell for the elastic constants, 6 runs (10 atoms, 160 k-points): from 4 s (4 steps) to 8 s (3 steps) on 16 vCPUs, summing to 31 s.", "r²SCAN relaxation in a fixed cell for the elastic constants (10 atoms, 160 k-points, 1 step): 11 s on 4 vCPUs (Intel Xeon).", "Together these used 9.0 vCPU-minutes."]}}